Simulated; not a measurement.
{"formula": "Ca8Zn2Ga", "space_group": "C2/m", "property": "magnetic ground state among collinear orders", "method": {"name": "r²SCAN", "program": "dft", "known_error": "On metals with no moment on V to Ni or in an f shell in our tests, it told rightly whether a magnet has a net moment or is an antiferromagnet in 4 of 7, gave moments to 7 of 18 that have no magnetic order, and made weak magnets' moments several times too large. Its competing phases and elements may have used any of our builds. Put on one zero, their energies agreed within 0.13 meV per atom in nine of ten, but about one magnetic run in fifty ended in another state."}, "notes": ["The moments are spins alone, and a site's is that within a sphere whose radius is about 0.4 of its atom's shortest bond.", "A label such as Ca2 counts that element's sites, in the structure's order."], "caution": "Some of these results are doubtful; see the notes after them.", "values": {"magnetic_order": "ferromagnetic", "kind_of_order_is_decided_in_this_method": true, "net_moment_μB_per_formula_unit": 0.99, "magnetisation_T": 0.033, "site_moments_μB": {"Ca2": 0.04, "Zn": 0.13, "Ga": 0.15}, "spin_polarisation_at_fermi_level_percent": -73, "list_of_orders": [{"order": "parallel spins", "energy_meV_per_magnetic_atom": 0}, {"order": "no moments", "energy_meV_per_magnetic_atom": 23}]}, "structure": {"cell": {"a": 18.753, "b": 5.331, "c": 7.34, "beta": 108.38}, "sites": [["Ca", "4i", 0.094, 0, 0.444], ["Ca", "4i", 0.1674, 0, 0.9668], ["Ca", "4i", 0.2962, 0, 0.6846], ["Ca", "4i", 0.4684, 0, 0.2042], ["Zn", "4i", 0.318, 0, 0.2935], ["Ga", "2a", 0, 0, 0]], "relaxed_in": "r²SCAN", "starting_structure": "a calculated one from the Alexandria database"}, "ground_state": {"method": "r²SCAN", "program": "dft", "energy_above_hull_meV_per_atom": 27}, "notes_on_the_results": {"notes": ["By their coarse meshes of k-points, the list's energies can be several meV off.", "The polarisation is averaged over about 0.1 eV, and is negative since it favours the minority spin.", "DFT often gives a metal weak moments that the real one lacks, so this one's may not be real.", "This is the lowest state found from eight collinear starts. The list's distances and energies, per Zn, are from rougher runs with fewer k-points, on the structure relaxed from parallel spins. With the two compared states relaxed and with the full k-points, the best other state lies 19.2 meV per Zn higher. Most of the moment lies outside the spheres of the atoms that count as magnetic, so these energies aren't couplings between those atoms' spins."]}}